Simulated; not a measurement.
{"formula": "MgZn2P2", "space_group": "P-3m1", "property": "phonon spectrum", "method": {"name": "harmonic phonons by finite displacements in r²SCAN", "program": "The DFT code for the forces and phonopy 4.13 for the interpolation, with our own scripts for the force constants and sums", "known_error": "In our tests of r²SCAN on insulators without moments, the highest optical frequency at Γ, without any longitudinal shift, was typically 1.3% from the measured one (91 crystals) and the entropy at 298 K 1.2% (62), with nine in ten within about 6 and 4%, but one soft polar mode was 30% too low."}, "notes": ["The force constants are from frozen waves at 8 distinct wavevectors, on a superlattice that is at least 12 Å across.", "The LO–TO splitting is from Born charges and ε∞ found by perturbation theory with r²SCAN.", "The optical frequencies at Γ are without the shift of the longitudinal modes.", "The sums over the modes are given whether or not the crystal survives to each temperature, and leave out anharmonicity and thermal expansion.", "An instability between the calculated wavevectors could be missed, as could a weak one to a uniform strain.", "The Debye temperature is that of a Debye spectrum with the same mean frequency, and can lie far from the usual one, which rests on the sound waves.", "The dispersion's lines are in the reciprocal axes of the conventional cell, and run from Γ up to the wave that doubles the primitive cell. A point with * is interpolated, which is least sure for the lowest branches, and can make a real mode imaginary. At ζ = 0 the longitudinal modes have their shift for that direction."], "values": {"has_imaginary_modes": false, "highest_frequency_cm-1": 345, "optical_frequencies_at_gamma_cm-1": [99, 99, 136, 152, 152, 194, 254, 254, 256, 267, 267, 302], "highest_longitudinal_frequency_at_gamma_cm-1": 345, "frequencies_at_zone_boundary_cm-1": {"A": [60, 60, 64, 64, 112, 132, 163, 163, 221, 249, 249, 273, 273, 298, 339], "M": [64, 89, 96, 106, 119, 158, 162, 164, 230, 250, 263, 278, 292, 325, 333], "L": [66, 67, 109, 117, 127, 145, 155, 163, 217, 251, 272, 272, 285, 326, 333]}, "dispersion_cm-1": {"(ζ, 0, 0)": {"ζ = 0": [0, 0, 0, 99, 99, 136, 152, 168, 194, 254, 256, 267, 267, 302, 345], "ζ = 1/8*": [33, 39, 73, 104, 113, 133, 149, 168, 197, 238, 256, 273, 285, 301, 344], "ζ = 1/4": [59, 64, 107, 115, 121, 126, 151, 179, 204, 222, 260, 282, 296, 310, 342], "ζ = 3/8*": [63, 84, 100, 111, 119, 137, 157, 183, 216, 239, 262, 286, 290, 322, 338], "ζ = 1/2": [64, 89, 96, 106, 119, 158, 162, 164, 230, 250, 263, 278, 292, 325, 333]}, "(ζ, ζ, 0)": {"ζ = 0": [0, 0, 0, 99, 99, 136, 152, 168, 194, 254, 256, 267, 267, 302, 345], "ζ = 1/6*": [70, 83, 114, 115, 122, 125, 148, 184, 200, 223, 272, 287, 293, 313, 338], "ζ = 1/4": [87, 97, 107, 126, 133, 138, 152, 182, 195, 243, 278, 291, 301, 316, 337], "ζ = 1/3*": [98, 98, 98, 135, 135, 144, 165, 180, 180, 261, 261, 307, 307, 309, 342], "ζ = 1/2": [64, 89, 96, 106, 119, 158, 162, 164, 230, 250, 263, 278, 292, 325, 333]}, "(0, 0, ζ)": {"ζ = 0": [0, 0, 0, 99, 99, 136, 152, 152, 250, 254, 254, 267, 267, 302, 329], "ζ = 1/8*": [17, 17, 38, 95, 95, 136, 154, 154, 246, 253, 253, 268, 268, 301, 331], "ζ = 1/4*": [33, 33, 72, 87, 87, 136, 158, 158, 237, 251, 251, 270, 270, 299, 334], "ζ = 3/8*": [48, 48, 75, 75, 100, 134, 161, 161, 226, 250, 250, 272, 272, 298, 338], "ζ = 1/2": [60, 60, 64, 64, 112, 132, 163, 163, 221, 249, 249, 273, 273, 298, 339]}}, "density_of_states": {"bin_width_cm-1": 20, "percent_of_modes": [0, 0, 1, 8, 7, 11, 11, 7, 5, 4, 4, 2, 7, 9, 8, 5, 9, 1]}, "mean_frequency_cm-1": 193, "mean_frequency_by_element_cm-1": {"Mg": 172, "Zn": 137, "P": 260}, "debye_temperature_of_the_mean_frequency_K": 371, "widest_gap_cm-1": 0, "zero_point_energy_meV_per_atom": 35.9, "vibrational_free_energy_meV_per_atom": {"50 K": 36, "100 K": 32, "200 K": 16, "298 K": -11, "600 K": -136, "1000 K": -361}, "vibrational_entropy_J_per_K_mol_atoms": {"50 K": 2.7, "100 K": 9.6, "200 K": 21.9, "298 K": 30.7, "600 K": 47.4, "1000 K": 60.0}, "isochoric_heat_capacity_J_per_K_mol_atoms": {"50 K": 6.1, "100 K": 14.0, "200 K": 20.9, "298 K": 22.9, "600 K": 24.4, "1000 K": 24.8}, "isochoric_specific_heat_at_298_K_J_per_g_K": 0.528, "mean_on_site_force_constant_N_per_m": {"Mg": 46, "Zn": 90, "P": 134}, "rms_displacement_along_one_axis_at_298_K_Å": {"Mg": 0.119, "Zn": 0.103, "P": 0.088}, "rms_displacement_along_one_axis_at_0_K_Å": {"Mg": 0.066, "Zn": 0.048, "P": 0.05}, "rms_displacement_by_axis_at_298_K_Å": {"Mg": {"c": 0.113, "perpendicular to c": 0.122}, "Zn": {"c": 0.114, "perpendicular to c": 0.097}, "P": {"c": 0.091, "perpendicular to c": 0.087}}}, "structure": {"cell": {"a": 3.922, "c": 6.484}, "sites": [["Mg", "1a", 0, 0, 0], ["Zn", "2d", "1/3", "2/3", 0.3675], ["P", "2d", "1/3", "2/3", 0.7562]], "relaxed_in": "r²SCAN", "starting_structure": "a calculated one, made by putting other elements into a structure from the Materials Project or the Crystallography Open Database and relaxing it with the learned potential PET-OMat"}, "ground_state": {"method": "r²SCAN", "program": "dft", "energy_above_hull_meV_per_atom": 0, "magnetic_order": "none"}, "notes_on_the_results": {"notes": ["The zone's boundary is listed only where a wave doubles the cell. The softest mode there has 70% of its kinetic energy on Zn and 30% on P, and moves the atoms mostly perpendicular to c.", "The spectrum has no gap wider than 6 cm⁻¹.", "The remaining notes are on the crystal's structure and ground state.", "At its size, the gap in r²SCAN is typically 20 to 40% too narrow, by our tests, and can be under half the real one."]}, "run_times": {"this_property": ["r²SCAN single point, 41 runs: from 8 s (5 atoms, 288 k-points) to 91 s (20 atoms, 72 k-points) on 4 vCPUs, summing to 19 min.", "r²SCAN DFPT permittivity and Born charges with their ground state (5 atoms, 240 k-points, 648-point k-mesh for the density and further k-points of its own for the field's response): 34 s on 4 vCPUs (Intel Xeon 6975P-C).", "phonopy, phonon spectrum and thermal properties from given force constants (5 atoms): 3 s on 4 vCPUs (AMD EPYC).", "phonopy, phonon density of states from given force constants (5 atoms): 2 s on 4 vCPUs (Intel Xeon).", "phonopy, phonon dispersion from given force constants (5 atoms): 2 s on 4 vCPUs (AMD EPYC).", "Together these used 80 vCPU-minutes."]}}